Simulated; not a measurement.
{"formula": "Tl9YTe6", "space_group": "I4/m", "property": "Bader charges", "method": {"name": "r²SCAN+rVV10, with Bader's analysis of the density", "program": "our DFT code", "known_error": "In our tests on over 100 crystals, our DFT code's and VASP's mean charges of an element differed by 0.01 e in the median, and by about 0.3 e at most, in perchlorates, where our DFT code's match a calculation with all the electrons."}, "notes": ["Sites are numbered by element in the order of the structure's list, and are given only where an element's atoms differ by 0.05 e or more.", "A Bader charge is not an oxidation state: in a salt it's usually smaller, and in an alloy it also counts how the atoms share the space.", "Our own script averages the atoms' charges, and gives any maximum of the density on a bond between two like atoms of a non-metal or metalloid to those atoms.", "The values leave out spin–orbit coupling.", "The remaining notes are on the crystal's structure and ground state.", "Without spin–orbit coupling, a narrow gap in r²SCAN+rVV10 of a compound of Sb, Te, Hg or Tl can be too wide as well as too narrow.", "With spin–orbit coupling a gap in r²SCAN+rVV10 is usually too narrow, so it needn't be nearer the real one than the gap without."], "structure": {"cell": {"a": 8.878, "c": 13.143}, "sites": [["Tl", "2a", 0, 0, 0], ["Tl", "16i", 0.1536, 0.3603, 0.3397], ["Y", "2b", 0, 0, 0.5], ["Te", "4e", 0, 0, 0.2653], ["Te", "8h", 0.1779, 0.3505, 0]], "relaxed_in": "r²SCAN+rVV10", "starting_structure": "a calculated one, made by putting other elements into a structure from the Materials Project or the Crystallography Open Database and relaxing it with the learned potential PET-OMat"}, "values": {"mean_charges_e": {"Tl": 0.39, "Y": 1.85, "Te": -0.9}, "charges_of_unlike_sites_e": {"Tl1": 0.44, "Tl2": 0.39, "Te1": -0.95, "Te2": -0.87}, "mean_basin_volumes_Å3": {"Tl": 29.2, "Y": 16.8, "Te": 39.7}}, "ground_state": {"method": "r²SCAN+rVV10", "program": "our DFT code", "energy_above_hull_meV_per_atom": 0, "magnetic_order": "none"}, "run_times": {"this_property": ["Our DFT code, r²SCAN+rVV10 single point with Bader charges (16 atoms, 75 k-points): 15 s on 16 vCPUs (Intel Xeon)."]}}